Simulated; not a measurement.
{"formula": "Nb3Mo2Rh", "space_group": "Cmmm", "property": "optical response and colour of a metal", "method": {"name": "r²SCAN", "program": "dft", "known_error": "In our tests on 21 metals, its reflectance near 633 nm missed the measured one by 4 percentage points in the median, but by 19 to 28 in copper, TiN and AuAl₂, and in an earlier test by 38 in VN."}, "notes": ["The spectrum is that of independent particles, without local fields or spin–orbit coupling. The free electrons' damping isn't calculated, but taken as 0.1 eV. The transitions between bands are smeared by 0.1 eV, and their lifetimes, which would smooth peaks and dips, are left out.", "A reflectance is a flat surface's at normal incidence, and the colour is that of its mirror reflection in daylight. They and ε are means over polarisations. The film is free-standing and has that mean ε, and the sunlight is AM1.5G. The sphere is far smaller than the wavelength, and a value for a range is a mean over photon energy.", "The lowest plasmon is taken as the first energy at which ε₁ rises through zero with an ε₂ under 2, or under 5 if that zero is sharp. The strongest peak of energy loss can lie far higher. Over 8 eV ε₁ often grazes zero, so the plasmon can be many eV wide, and another zero could have counted. Its energy hasn't been tested against measurement."], "values": {"unscreened_plasma_energy_of_free_electrons_eV": 3.49, "least_unscreened_plasma_energy_over_polarisations_eV": 3.3, "polarisation_of_plasmon_and_onset": "along a", "lowest_plasmon_eV": 11.65, "interband_onset_eV": null, "reflectance_percent": {"450 nm": 59, "550 nm": 66, "633 nm": 70, "650 nm": 71}, "permittivity_at_633_nm": {"ε1": -13, "ε2": 41}, "interband_ε2": {"0.5 eV": 105, "0.75 eV": 70, "1 eV": 61, "1.25 eV": 56, "1.5 eV": 59, "2 eV": 39, "3 eV": 22, "5 eV": 17}, "plasmonic_quality_−ε1/ε2_at_633_nm": 0.31, "colour_CIELAB": {"L*": 85, "a*": 1, "b*": 6, "C*": 6}, "sunlight_absorbed_by_an_opaque_piece_percent": 33, "daylight_through_a_10_nm_film_percent": 12, "width_of_hyperbolic_range_eV": 0.0, "absorption_of_a_small_sphere_in_water_um2_per_um3": {"400 to 700 nm": 9.7, "700 to 1350 nm": 2.3}, "mean_interband_ε2_from_800_to_2500_nm": 66}, "structure": {"cell": {"a": 4.535, "b": 13.615, "c": 6.386}, "sites": [["Nb", "4k", 0, 0, 0.2472], ["Nb", "8n", 0, 0.3349, 0.2445], ["Mo", "2b", 0.5, 0, 0], ["Mo", "2c", 0.5, 0, 0.5], ["Mo", "4i", 0, 0.1674, 0], ["Rh", "4j", 0, 0.1676, 0.5]], "relaxed_in": "r²SCAN", "starting_structure": "a guess, made by putting other elements into another crystal's structure, and relaxing or resizing it with learned potentials"}, "ground_state": {"method": "r²SCAN", "program": "dft", "energy_above_hull_meV_per_atom": 12, "magnetic_order": "none"}, "notes_on_the_results": {"notes": ["The free electrons' plasma energy is 3.49 eV (3.7 along a, 3.5 along b and 3.3 along c). The plasmon is given for light polarised along a, where the crystal conducts best. That polarisation's ε₁ first rises through zero at 0.81 eV, but with an ε₂ of 65 that is too damped to count as a plasmon. The lowest zero that is sharp, or has little loss, is the plasmon at 11.65 eV.", "For light polarised along a, the ε₂ of the transitions between bands is already over 1 at 0.3 eV, the lowest energy that is looked at, so no onset is given. A clear window, in which it stays under 1 just above the plasmon, is looked for only where the plasmon lies under 5 eV.", "The absorption of a small sphere of it in water has no strong, clear peak between 0.5 and 5 eV, but rises to 30 μm² per μm³ by 5 eV. The sphere's plasmon needs ε₁ near −3.5 and a small ε₂.", "From 0.65 eV to 0.81 eV, ε₁ is negative for one polarisation and positive for another, and that is the widest of several such stretches. But to count as hyperbolic it has to be larger in size than ε₂ in both, and no such range is 0.05 eV wide. Within that stretch it comes nearest at 0.75 eV, where ε is −4.5 + 71i along a, 5.3 + 79i along b and 4.5 + 70i along c."]}, "run_times": {"this_property": ["r²SCAN single point with independent-particle optics (12 atoms, 320 k-points, 80-point k-mesh for the optics, 204 bands, k·p interpolation between the k-points): 3.4 min on 4 vCPUs (AMD EPYC)."]}}